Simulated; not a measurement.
{"formula": "C18H14N8", "space_group": "P-1", "property": "orbital make-up of the electronic states", "method": {"name": "r²SCAN+rVV10, with Löwdin's projections of the states", "program": "our DFT code", "known_error": "In our tests on 61 crystals, our DFT code and VASP agreed within 0.05 eV on a centre and 1 point on a share nine times in ten, but another choice of orbitals often changes a share by 10 to 60% of itself, and typically moves a centre by 0.1 eV, or by 0.3 for an early metal's d and 0.7 for a metal's p."}, "notes": ["Our DFT code projects the states on free atoms' orbitals, made orthogonal by Löwdin's method, and our own script averages over energy, so counts and shares are approximate.", "A shell's centre is the mean energy of the middle 80% of its filled states, over all its element's atoms, and its marks are the means around their 10% and 90% points. Its count includes its share of the bonds, so a formally empty shell has one too.", "Energies are from the valence-band top, and states are counted down to −12 eV. A shell may have gaps between its marks, so its centre is a mean and needn't be a level. Weight in a distant band can pull a mark far out, and the centre too.", "The shares of the highest filled and the lowest empty state are means over any states that are degenerate with them. Those within 0.3 eV can differ, since a flatter band nearby can outweigh that state.", "The rest of the states lies in shells that aren't named, such as most elements' outer s, or in no orbital, as between the atoms.", "The remaining notes are on the crystal's structure and ground state.", "In a crystal of molecules, the gap in r²SCAN+rVV10 was typically 35 to 45% narrower than by G₀W₀ in our tests."], "caution": "Some of these results are doubtful; see the notes after them.", "values": {"filled_shells": {"C 2p": {"electrons_per_atom": 2.8, "centre_eV": -4.82, "lower_mark_eV": -9.5, "upper_mark_eV": -0.8}, "H 1s": {"electrons_per_atom": 0.7, "centre_eV": -6.37, "lower_mark_eV": -10.0, "upper_mark_eV": -4.2}, "N 2p": {"electrons_per_atom": 3.2, "centre_eV": -4.6, "lower_mark_eV": -10.1, "upper_mark_eV": -0.8}}, "shares_within_0.3_eV_of_the_valence_band_top_percent": {"C 2p": 74, "N 2p": 25, "the rest": 1}, "shares_within_0.3_eV_of_the_conduction_band_bottom_percent": {"C 2p": 83, "N 2p": 13, "the rest": 4}, "shares_of_the_highest_filled_state_percent": {"C 2p": 72, "N 2p": 26, "the rest": 1}, "shares_of_the_lowest_empty_state_percent": {"C 2p": 84, "N 2p": 12, "the rest": 4}}, "structure": {"cell": {"a": 6.291, "b": 6.72, "c": 9.668, "alpha": 78.58, "beta": 76.79, "gamma": 80.24}, "sites": [["C", "2i", 0.0088, 0.0233, 0.1939], ["C", "2i", 0.1557, 0.433, 0.832], ["C", "2i", 0.1902, 0.5654, 0.7031], ["C", "2i", 0.2221, 0.932, 0.1592], ["C", "2i", 0.257, 0.7933, 0.2841], ["C", "2i", 0.286, 0.0272, 0.5839], ["C", "2i", 0.301, 0.4752, 0.9102], ["C", "2i", 0.3639, 0.1828, 0.4757], ["C", "2i", 0.4251, 0.8428, 0.6062], ["H", "2i", 0.0909, 0.866, 0.8697], ["H", "2i", 0.0389, 0.3241, 0.865], ["H", "2i", 0.1148, 0.5965, 0.6099], ["H", "2i", 0.261, 0.3275, 0.457], ["H", "2i", 0.3343, 0.9589, 0.057], ["H", "2i", 0.327, 0.4055, 1.0169], ["H", "2i", 0.4047, 0.6932, 0.3027], ["N", "2i", 0.0789, 0.7963, 0.3885], ["N", "2i", 0.0728, 0.0607, 0.6674], ["N", "2i", 0.3499, 0.6749, 0.7089], ["N", "2i", 0.4192, 0.6229, 0.8358]], "relaxed_in": "r²SCAN+rVV10", "starting_structure": "a measured one from the Crystallography Open Database"}, "ground_state": {"method": "r²SCAN+rVV10", "program": "our DFT code", "energy_above_hull_meV_per_atom": 291, "magnetic_order": "none"}, "notes_on_the_results": {"notes": ["What a shell has below the lowest energy that is counted, as in the 2s bands of N, O and F, is left out, so its count can be short. That limit may run through a band here, so the marks and centres of H 1s and N 2p may depend on it.", "The remaining notes are on the crystal's structure and ground state.", "Its volume ends 7% smaller than in the measured structure from which it began. The calculation leaves out thermal and zero-point expansion."]}, "run_times": {"this_property": ["Our DFT code, r²SCAN+rVV10 single point with density of states (40 atoms, 48 k-points, 486-point k-mesh for the density of states): 69 s on 16 vCPUs (AMD EPYC)."]}}